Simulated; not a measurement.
{"formula": "BaRuO3", "space_group": "P6_3/mmc", "property": "lattice thermal conductivity", "of": {"temperature_K": 600}, "method": {"name": "the phonons' Boltzmann equation with three-phonon, four-phonon and isotope scattering but none by electrons or spins, and wave-like tunnelling between branches, on forces from r²SCAN", "program": "The DFT code, phono3py 4.13 and FourPhonon 1.3, with our own scripts for the force constants", "known_error": "In our test on six metals, against the lattice's part in published calculations that have the electrons' scattering, three came within 15% and three were about 2 to 4 times too high, and four carbides and nitrides that we checked for their high values were 4 to 9 times too high."}, "notes": ["The crystal is taken as perfectly ordered, and any mixing of its elements on one kind of site, as in a solid solution, would usually lower the conductivity, and greatly if their masses differ widely.", "The conductivity is a mean over directions, for the perfect lattice as it is at 0 K, whether or not that survives to this temperature.", "The force constants were fitted to the forces in 46 randomly displaced supercells, without the long-range forces of Born charges, which need a gap.", "The forces are those of its antiferromagnetic order at 0 K. Heat that the spins carry is left out, and so is their scattering of phonons.", "In r²SCAN the crystal has no gap, or one of under 0.1 eV. Heat that electrons carry, which is most of a good metal's, is left out, and so is their scattering of phonons. In our test, InAs, InSb and black phosphorus, whose calculated gaps are under 0.1 eV, came within 13% of their measured conductivities. Cu, TiC and θ-TaN came within 15% of the lattice's part in published calculations that have that scattering, but W was 4 times as high. Al was about 2 to 3.5 times as high as published even without it.", "The strongest bonds set the cubic forces' share, which says little of a loosely held atom.", "The carriers' medians are weighted by the heat that each mode carries, and that of the free path needn't be the product of the other two. These medians follow whichever modes still carry the heat, so more scattering can raise them.", "Branches are counted from the lowest at each wavevector.", "The phonons' mesh has 405 wavevectors, and a listed mode's share of the heat is that of all its equivalent wavevectors together. The modes nearest Γ also stand for the longer waves that the mesh misses, so their shares, and those of the lowest frequencies, depend on the mesh. The four-phonon rates are sampled at random, so the lifetime and share of a mode that is scattered mostly that way can be far off.", "Tunnelling between branches is in the conductivity, and is left out of the shares of the heat and of the medians. Tunnelling isn't calculated again for any figure in grains, with one isotope or without four-phonon scattering.", "The grains' walls are taken to scatter every phonon.", "The heat capacity and the diffusivity too are the vibrations' alone.", "The supercells' electrons are smeared by 0.2 eV, which weakens any anomaly that comes from the Fermi surface.", "Wavevectors q are in the reciprocal axes of the conventional cell.", "The remaining notes are on the crystal's structure and ground state.", "Without a U, r²SCAN can turn an insulating oxide or halide with moments into a metal.", "r²SCAN can give a metal moments that are too large, or that the real one lacks, and can choose the wrong order."], "caution": "Some of these results are doubtful; see the notes after them.", "values": {"conductivity_W_per_m_K": 1.7, "conductivity_by_axis_W_per_m_K": {"a": 1.8, "b": 1.8, "c": 1.5}, "isotopically_pure_conductivity_W_per_m_K": 1.7, "conductivity_in_100_nm_grains_W_per_m_K": 1.5, "lattice_thermal_diffusivity_mm2_per_s": 0.59, "isochoric_heat_capacity_MJ_per_m3_K": 2.88, "heat_carriers": {"median_free_path_nm": 5.7, "median_speed_km_per_s": 2.2, "median_lifetime_ps": 2.8, "percent_of_heat_capacity_that_carries_half_the_heat": 1.3}, "frequency_below_which_heat_is_carried_cm-1": {"50%": 65, "90%": 249}, "percent_of_heat_by_frequency_cm-1": {"0 to 50": 42, "50 to 100": 28, "100 to 150": 11, "150 to 200": 6, "200 to 250": 4, "250 to 300": 3, "300 to 350": 1, "350 to 400": 1, "400 to 450": 3, "over 450": 2}, "percent_of_heat_by_branch": {"1": 13, "2": 18, "3": 18, "4": 5, "5": 7, "6": 5, "7 to 60": 33}, "modes_that_carry_the_most_heat": [{"branch": 3, "at": "q = (1/9, 0, 0)", "equivalent_wavevectors": 6, "frequency_cm-1": 39, "speed_km_per_s": 5.0, "lifetime_ps": 9.8, "percent_of_heat": 7.6}, {"branch": 2, "at": "q = (1/9, 0, 0)", "equivalent_wavevectors": 6, "frequency_cm-1": 22, "speed_km_per_s": 2.9, "lifetime_ps": 25, "percent_of_heat": 6.4}, {"branch": 2, "at": "q = (1/9, 0, 1/5)", "equivalent_wavevectors": 12, "frequency_cm-1": 30, "speed_km_per_s": 2.6, "lifetime_ps": 11, "percent_of_heat": 3.9}, {"branch": 1, "at": "q = (1/9, 0, 1/5)", "equivalent_wavevectors": 12, "frequency_cm-1": 29, "speed_km_per_s": 2.7, "lifetime_ps": 9.8, "percent_of_heat": 3.8}, {"branch": 1, "at": "q = (1/9, 0, 0)", "equivalent_wavevectors": 6, "frequency_cm-1": 20, "speed_km_per_s": 2.5, "lifetime_ps": 17, "percent_of_heat": 3.4}, {"branch": 3, "at": "q = (1/9, 0, 1/5)", "equivalent_wavevectors": 12, "frequency_cm-1": 47, "speed_km_per_s": 3.7, "lifetime_ps": 4.5, "percent_of_heat": 3.3}, {"branch": 2, "at": "q = (1/9, 1/9, 1/5)", "equivalent_wavevectors": 12, "frequency_cm-1": 41, "speed_km_per_s": 2.6, "lifetime_ps": 4.9, "percent_of_heat": 1.5}, {"branch": 2, "at": "q = (1/9, 1/9, 0)", "equivalent_wavevectors": 6, "frequency_cm-1": 37, "speed_km_per_s": 2.7, "lifetime_ps": 8.4, "percent_of_heat": 1.4}], "heat_capacity_weighted_anharmonic_linewidth_percent_of_frequency": 5.0, "that_linewidth_without_four_phonon_scattering_percent": 3.1, "cubic_forces_at_classical_thermal_displacements_percent_of_harmonic": 27, "four_phonon_percent_of_heat_carrying_phonons_scattering": 19, "tunnelling_percent_of_conductivity": 23}, "structure": {"cell": {"a": 5.748, "c": 9.54}, "sites": [["Ba", "2a", 0, 0, 0], ["Ba", "2c", "1/3", "2/3", 0.25], ["Ru", "4f", "1/3", "2/3", 0.6152], ["O", "6g", 0.5, 0, 0], ["O", "6h", 0.821, 0.642, 0.25]], "relaxed_in": "r²SCAN", "starting_structure": "a calculated one from the Materials Project"}, "ground_state": {"method": "r²SCAN", "program": "dft", "energy_above_hull_meV_per_atom": 0, "magnetic_order": "antiferromagnetic"}, "notes_on_the_results": {"notes": ["The conductivity would be 26% higher without four-phonon scattering, and 1% lower in the relaxation-time approximation.", "Our own correction for the longest sound waves, which phono3py's mesh samples poorly, gives 10% of the conductivity.", "At 600 K its phonons are strongly damped. Heat then also shifts their frequencies, which is left out, and can change the value by a third or more.", "A separate calculation of its harmonic spectrum, by frozen waves, found no imaginary mode at its own wavevectors.", "The remaining notes are on the crystal's structure and ground state.", "The Ru ions lie on a symmetry axis and, by a rough count from the net moment, may have their d level partly filled, and no run started from a Jahn–Teller distortion that alternates from ion to ion. So r²SCAN could have missed a gap that needs such a distortion, or an order of the orbitals or charges.", "The ground state leaves out spin–orbit coupling, which is strong on Ru, and can change or remove the moments, and with them the order and any gap."]}, "run_times": {"this_property": ["Drawing of randomly displaced supercells: 2 s on 4 vCPUs (Intel Xeon).", "r²SCAN single point, 52 runs (spin-polarised): from 3.1 min (60 atoms, 3×3×3 k-mesh) to 49 min (100 atoms, 30 k-points) on 16 vCPUs, summing to 11 h.", "r²SCAN single point, 2 runs (100 atoms, 48 k-points, spin-polarised): 22 to 25 min each on 32 vCPUs.", "phono3py and FourPhonon, phonon Boltzmann transport with three-phonon scattering and randomly sampled four-phonon processes, after a fit of force constants to given forces (20 atoms, 405 three-phonon q-points): 3.1 min on 16 vCPUs (Intel Xeon).", "Together these used 201 vCPU-hours."]}}